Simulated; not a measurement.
{"material": "amorphous SiO₂/largely crystalline HfO₂ with an oxide layer of 75% Po and 25% Ra", "family": "dipole layers between amorphous silica and largely crystalline hafnia", "design": {"dopant": "Ra", "codopant": "Po", "share": 75}, "added_cations_1e14_per_cm2": {"Po": 5.44, "Ra": 1.81}, "method": "Learned potentials made this structure. NEP89 quenched the two films, and PET-MAD relaxed them, and then, with every mass set to 25 u, melted the middle of the stack at 5000 K, held it at 3200 K for 4.5 ps, cooled it to 1400 K in 9 ps and then to 100 K, and relaxed it. r²SCAN at 500 eV (PAW, Γ point, dipole correction) then relaxed it for up to 12 steps, towards 0.12 eV/Å. Atoms tagged 0 stayed where the potentials put them, and those tagged 2 moved as one body. The undoped stacks' and crystalline oxides' values were calculated beforehand in the DFT code, with the same PAW files. A threshold shift is the vacuum step of a blank, which is the same stack with a layer of HfO₂, less this stack's.", "check_against_measurements": "This method missed its check: for six elements, differences between mean shifts were 0.32 V off, where 0.25 was allowed and predicting no change gives 0.44. That supports a large change's direction, and not its size. The other quantities are unchecked. No measured shift was compared for Po. No measured shift was compared for Ra.", "limits": "There is no silicon channel, gate metal or fixed charge, and the layer was put at the interface by hand. The potentials have no explicit long-range electrostatics. PET-MAD's energies favour large dipoles more than r²SCAN's do, so it probably exaggerates differences between layers. The slab's free faces can set its gap. The melt's height is fixed by an assumed volume for each oxide, which the added thickness mostly repeats.", "note": "This is one small glass. Its step scatters from glass to glass by 0.6 to 1.2 V, depending on the layer, so only the mean of many is a prediction. A state's shares are as the DFT code divides it among the atoms, and another division would give other shares.", "zero_of_the_shifts": "The blank only adds HfO₂ to HfO₂, which should shift nothing, yet its vacuum step lies 0.26 ± 0.05 V from that of the stack with no layer, for an unknown cause. So the zero of these shifts is unsure by about that much, and those from the blank were mostly more negative than the measured ones.", "threshold_shift_of_all_cells_V": {"mean": -1.266, "standard_error": 0.074, "cells": 126, "mean_from_the_stack_with_no_layer": -0.997}, "r2SCAN": {"vacuum_step_hafnia_less_silica_eV": 0.345, "slab_gap_eV": 1.955, "highest_filled_state_shares": {"O": 0.95, "Si": 0.0, "Hf": 0.05, "Ra": 0.0, "Po": 0.0}, "lowest_empty_state_shares": {"O": 0.47, "Si": 0.03, "Hf": 0.01, "Ra": 0.0, "Po": 0.5}, "threshold_shift_V": -1.352, "largest_force_left_eV_per_angstrom": 0.644, "dopants": {"Po": {"effective_coordination_number": 3.94, "oxygen_bond_angstrom": 2.098, "share_of_its_oxygens_on_Si": 0.24, "share_of_its_oxygens_on_Hf": 0.71}, "Ra": {"effective_coordination_number": 6.44, "oxygen_bond_angstrom": 2.835, "share_of_its_oxygens_on_Si": 0.07, "share_of_its_oxygens_on_Hf": 0.86}}, "Si_O_Si_bridges": 43, "oxygens_on_one_Si": 10, "O_O_bonds": 0}, "structure_from_the_learned_potentials": {"cell_angstrom": [10.5, 10.5, 30.0], "elements": "O Si O Si O O O O O O Si O Si O O O O Si O Si O O O Si O O Si O O O O Si Si Si O O Si O Si O O O O O O O Si Si Si O Si O Si Si O Si O O O O Si O Si Si O O O O O O Si O O Hf O O Hf Hf Hf Hf O Hf O O Hf O Hf Hf Hf Hf O Hf O O O Hf O O Hf Hf O O O O O O O O O O O Hf Hf O O O O O Hf O Hf Hf O Hf Hf O O O Hf O O O O O O O Hf O O O O O O O Ra O O O Ra Po O O Po O O O O Po Po Po Po O O O O O", "tags": "0111001110100100101001000110011000001110001100011101000001111011111110112112122221121222211112211221122221221212112122212112111222211211111212111111111111111111111111", "positions_angstrom": [[3.092, 1.121, 7.703], [1.533, 10.052, 11.153], [5.351, 5.935, 9.893], [9.101, 0.92, 11.643], [2.183, 6.984, 5.912], [3.866, 6.94, 7.953], [1.835, 2.422, 9.598], [10.273, 6.969, 10.699], [2.804, 5.208, 10.131], [9.058, 6.115, 8.621], [6.529, 10.492, 10.506], [5.565, 9.463, 7.545], [1.804, 0.98, 8.669], [0.407, 4.627, 9.531], [3.583, 2.873, 5.889], [0.832, 9.074, 6.551], [8.994, 2.098, 10.545], [8.568, 6.41, 7.111], [1.827, 10.17, 9.576], [7.041, 9.083, 8.106], [3.903, 4.361, 8.186], [0.006, 0.122, 11.444], [1.005, 6.893, 8.224], [4.42, 4.039, 6.672], [9.868, 6.897, 6.222], [7.915, 10.242, 18.296], [8.057, 8.032, 14.267], [9.535, 0.22, 5.542], [8.294, 2.97, 8.172], [1.41, 3.873, 11.874], [2.578, 0.63, 11.867], [8.001, 0.454, 6.075], [0.483, 0.132, 6.277], [3.167, 1.306, 6.098], [6.786, 10.088, 5.337], [8.024, 4.979, 6.488], [4.125, 0.253, 12.388], [4.824, 1.562, 13.012], [5.617, 6.063, 13.619], [7.524, 7.674, 7.353], [7.779, 2.079, 5.897], [0.487, 0.898, 7.724], [6.951, 9.14, 9.699], [7.759, 6.324, 11.121], [7.997, 10.326, 7.604], [5.934, 3.531, 6.879], [3.774, 6.914, 6.308], [7.731, 2.61, 9.648], [1.695, 3.947, 10.24], [6.66, 1.37, 9.648], [7.532, 3.424, 6.82], [5.946, 5.027, 12.376], [3.947, 5.738, 9.059], [5.308, 9.598, 5.948], [4.627, 8.132, 5.597], [0.841, 7.464, 6.7], [4.285, 0.281, 5.53], [3.239, 4.115, 16.15], [9.041, 7.815, 12.961], [9.119, 1.493, 13.183], [0.756, 4.868, 13.065], [4.343, 5.45, 5.844], [0.005, 6.176, 9.301], [6.509, 5.318, 10.88], [7.019, 3.911, 10.27], [9.733, 5.259, 12.605], [7.712, 0.067, 11.645], [9.794, 0.803, 19.589], [5.472, 5.095, 14.916], [1.712, 0.873, 5.466], [9.18, 6.613, 11.867], [4.524, 1.4, 19.521], [3.821, 3.117, 22.656], [9.189, 1.236, 17.479], [0.401, 2.339, 17.812], [9.022, 8.363, 24.611], [8.413, 8.304, 17.483], [10.319, 3.112, 24.239], [2.407, 8.365, 23.138], [5.071, 3.113, 24.24], [6.542, 10.113, 22.848], [8.238, 10.099, 20.375], [5.578, 2.363, 15.428], [9.071, 6.612, 22.653], [3.682, 10.256, 20.405], [9.022, 1.365, 24.61], [10.318, 6.612, 24.238], [10.32, 10.112, 24.24], [7.656, 1.363, 23.135], [2.693, 7.916, 13.336], [1.816, 10.207, 19.262], [3.905, 3.2, 20.338], [7.738, 1.44, 21.044], [9.071, 10.112, 22.653], [3.773, 8.366, 24.614], [8.952, 6.574, 20.344], [7.887, 6.755, 18.605], [3.772, 4.869, 24.615], [2.406, 4.866, 23.139], [1.136, 4.81, 19.534], [4.25, 6.766, 13.202], [0.963, 4.863, 24.661], [3.772, 1.366, 24.613], [9.022, 4.864, 24.611], [1.294, 6.615, 22.85], [2.575, 6.466, 18.926], [9.072, 3.113, 22.652], [6.215, 8.362, 24.659], [0.284, 3.139, 20.539], [6.544, 3.112, 22.85], [1.042, 5.102, 17.25], [5.07, 10.112, 24.24], [1.387, 3.277, 16.295], [7.76, 8.216, 21.068], [6.214, 1.362, 24.661], [6.036, 9.826, 19.977], [1.293, 3.113, 22.851], [1.293, 10.115, 22.851], [7.657, 4.863, 23.135], [5.157, 4.403, 19.505], [2.406, 1.364, 23.139], [1.269, 8.201, 19.503], [2.662, 8.471, 20.981], [7.656, 8.363, 23.136], [1.138, 1.597, 19.577], [2.568, 4.706, 21.018], [3.957, 9.528, 13.382], [3.821, 10.114, 22.655], [5.07, 6.612, 24.239], [6.542, 6.612, 22.848], [3.822, 6.616, 22.655], [7.799, 4.895, 21.024], [9.918, 9.807, 16.844], [0.964, 8.363, 24.663], [7.898, 1.559, 15.983], [2.555, 1.399, 21.065], [8.779, 3.192, 20.379], [1.59, 6.176, 13.407], [1.012, 9.948, 14.201], [0.964, 1.362, 24.663], [1.18, 7.932, 17.438], [6.214, 4.862, 24.661], [2.568, 1.943, 15.043], [9.694, 8.538, 19.411], [5.054, 6.864, 20.321], [9.599, 4.86, 19.287], [1.827, 8.596, 11.677], [6.759, 7.144, 13.902], [6.731, 4.498, 17.35], [1.397, 9.757, 16.246], [4.01, 9.168, 18.606], [0.484, 6.585, 20.431], [0.857, 1.508, 13.735], [0.152, 1.607, 15.63], [0.712, 3.874, 14.391], [6.41, 8.49, 17.215], [2.436, 8.135, 15.343], [2.59, 6.424, 16.849], [4.165, 3.322, 14.381], [5.666, 10.24, 17.999], [7.061, 1.079, 14.257], [8.683, 7.496, 15.664], [7.646, 9.592, 14.532], [5.057, 10.318, 11.104], [8.147, 2.651, 18.506], [2.427, 3.202, 18.917]]}, "structure_after_r2SCAN": {"cell_angstrom": [10.5, 10.5, 30.0], "elements": "O Si O Si O O O O O O Si O Si O O O O Si O Si O O O Si O O Si O O O O Si Si Si O O Si O Si O O O O O O O Si Si Si O Si O Si Si O Si O O O O Si O Si Si O O O O O O Si O O Hf O O Hf Hf Hf Hf O Hf O O Hf O Hf Hf Hf Hf O Hf O O O Hf O O Hf Hf O O O O O O O O O O O Hf Hf O O O O O Hf O Hf Hf O Hf Hf O O O Hf O O O O O O O Hf O O O O O O O Ra O O O Ra Po O O Po O O O O Po Po Po Po O O O O O", "tags": "0111001110100100101001000110011000001110001100011101000001111011111110112112122221121222211112211221122221221212112122212112111222211211111212111111111111111111111111", "positions_angstrom": [[3.092, 1.121, 7.703], [1.652, 10.131, 11.239], [5.357, 5.926, 9.896], [9.182, 0.954, 11.683], [2.183, 6.984, 5.912], [3.866, 6.94, 7.953], [1.849, 2.42, 9.558], [10.304, 6.904, 10.712], [2.801, 5.206, 10.121], [9.058, 6.115, 8.621], [6.626, 10.453, 10.555], [5.565, 9.463, 7.545], [1.804, 0.98, 8.669], [0.421, 4.605, 9.477], [3.583, 2.873, 5.889], [0.832, 9.074, 6.551], [9.028, 2.137, 10.584], [8.568, 6.41, 7.111], [1.875, 10.216, 9.637], [7.041, 9.083, 8.106], [3.903, 4.361, 8.186], [0.142, 0.248, 11.54], [1.005, 6.893, 8.224], [4.42, 4.039, 6.672], [9.868, 6.897, 6.222], [8.317, 10.108, 18.513], [8.183, 7.9, 14.326], [9.535, 0.22, 5.542], [8.294, 2.97, 8.172], [1.419, 3.769, 11.81], [2.739, 0.652, 11.958], [8.001, 0.454, 6.075], [0.483, 0.132, 6.277], [3.167, 1.306, 6.098], [6.786, 10.088, 5.337], [8.024, 4.979, 6.488], [4.25, 0.181, 12.5], [5.017, 1.403, 13.208], [5.751, 5.874, 13.762], [7.524, 7.674, 7.353], [7.779, 2.079, 5.897], [0.487, 0.898, 7.724], [6.978, 9.111, 9.698], [7.799, 6.247, 11.155], [7.997, 10.326, 7.604], [5.934, 3.531, 6.879], [3.774, 6.914, 6.308], [7.76, 2.599, 9.662], [1.702, 3.928, 10.198], [6.718, 1.334, 9.686], [7.532, 3.424, 6.82], [5.907, 5.019, 12.364], [3.947, 5.738, 9.059], [5.308, 9.598, 5.948], [4.627, 8.132, 5.597], [0.841, 7.464, 6.7], [4.285, 0.281, 5.53], [3.433, 4.036, 16.251], [9.122, 7.701, 12.989], [9.144, 1.516, 13.221], [0.86, 4.811, 12.99], [4.343, 5.45, 5.844], [0.01, 6.156, 9.291], [6.512, 5.294, 10.888], [6.993, 3.881, 10.264], [9.79, 5.149, 12.62], [7.854, 0.024, 11.63], [10.228, 0.725, 19.681], [5.771, 4.751, 14.942], [1.712, 0.873, 5.466], [9.235, 6.513, 11.891], [4.899, 1.276, 19.625], [4.296, 3.016, 22.83], [9.541, 1.127, 17.658], [1.058, 1.795, 17.728], [9.497, 8.263, 24.784], [8.77, 8.213, 17.608], [10.794, 3.012, 24.413], [2.882, 8.264, 23.312], [5.546, 3.012, 24.414], [7.017, 10.012, 23.022], [8.711, 9.985, 20.568], [5.686, 2.112, 15.701], [9.546, 6.511, 22.827], [4.129, 10.13, 20.605], [9.496, 1.265, 24.784], [10.793, 6.511, 24.412], [10.795, 10.011, 24.413], [8.13, 1.262, 23.309], [2.786, 7.791, 13.344], [2.267, 10.086, 19.414], [4.326, 3.072, 20.514], [8.212, 1.346, 21.194], [9.546, 10.011, 22.827], [4.248, 8.265, 24.788], [9.424, 6.494, 20.526], [8.372, 6.664, 18.734], [4.247, 4.769, 24.789], [2.881, 4.765, 23.313], [1.6, 4.711, 19.781], [4.34, 6.616, 13.676], [1.438, 4.762, 24.835], [4.247, 1.265, 24.787], [9.497, 4.764, 24.785], [1.768, 6.514, 23.024], [3.02, 6.291, 18.993], [9.547, 3.012, 22.826], [6.69, 8.261, 24.833], [0.728, 2.989, 20.66], [7.019, 3.012, 23.024], [1.289, 5.059, 17.348], [5.545, 10.011, 24.414], [1.529, 3.245, 16.399], [8.203, 8.108, 21.224], [6.689, 1.262, 24.835], [6.416, 9.731, 20.187], [1.768, 3.012, 23.025], [1.768, 10.014, 23.024], [8.132, 4.762, 23.309], [5.604, 4.213, 19.679], [2.88, 1.263, 23.313], [1.736, 8.114, 19.686], [3.128, 8.357, 21.147], [8.13, 8.263, 23.31], [1.607, 1.465, 19.683], [3.036, 4.605, 21.194], [4.025, 9.42, 13.45], [4.296, 10.013, 22.829], [5.544, 6.511, 24.413], [7.017, 6.512, 23.022], [4.297, 6.515, 22.829], [8.253, 4.812, 21.184], [10.304, 9.724, 16.929], [1.439, 8.262, 24.837], [7.98, 1.008, 16.296], [2.99, 1.278, 21.222], [9.234, 3.108, 20.577], [1.681, 6.159, 13.041], [0.965, 10.123, 14.416], [1.439, 1.261, 24.837], [1.603, 7.887, 17.613], [6.689, 4.761, 24.835], [2.565, 1.838, 15.198], [10.182, 8.481, 19.637], [5.578, 6.747, 20.504], [10.071, 4.77, 19.502], [1.901, 8.664, 11.757], [6.95, 6.884, 14.052], [7.101, 4.403, 17.517], [1.712, 9.649, 16.313], [4.426, 9.014, 18.762], [0.954, 6.499, 20.606], [0.825, 1.583, 13.915], [-0.129, 2.077, 15.667], [1.039, 3.976, 14.386], [6.796, 8.429, 17.34], [2.187, 7.94, 15.25], [2.847, 6.326, 16.981], [4.376, 3.13, 14.614], [6.053, 10.127, 18.238], [7.253, 0.925, 14.486], [8.922, 7.529, 15.712], [7.591, 9.429, 14.368], [5.177, 10.262, 11.203], [8.665, 2.632, 18.608], [2.81, 3.127, 19.075]]}, "run_times": ["melt and quench of 2 cells with the learned potential PET-MAD, 64 runs (166 atoms): 2,063 to 6,003 s each on 4 vCPUs (AMD EPYC, Intel Xeon).", "r²SCAN relaxation, 128 runs (166 atoms): 557 to 3,109 s each on 16 vCPUs (AMD EPYC, Intel Xeon).", "HSE06 single point, 4 runs (166 atoms): 847 to 1,569 s each on 16 vCPUs (AMD EPYC, Intel Xeon)."]}